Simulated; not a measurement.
{"formula": "La4Zr3O12", "space_group": "P-1", "property": "band gap under pressure", "method": {"name": "r²SCAN, from cells of slightly less and more volume with the shape and atoms relaxed, at 0 K", "program": "dft", "known_error": "In our tests of r²SCAN on nine mostly stiff crystals without moments, the gap's dE/d ln V was on average 1.0 eV from the measured one and its dE/dP 7 meV per GPa, though a soft crystal's error per GPa can be many times that."}, "notes": ["The remaining notes are on the crystal's structure and ground state.", "The gap in r²SCAN is typically 20 to 30% too narrow, by our tests."], "caution": "Some of these results are doubtful; see the notes after them.", "values": {"gap_slope_with_pressure_meV_per_GPa": null, "gap_slope_with_log_volume_eV": null, "least_direct_gap_slope_with_log_volume_eV": null, "hydrostatic_bulk_modulus_GPa": 144}, "structure": {"cell": {"a": 6.603, "b": 6.745, "c": 13.155, "alpha": 98.85, "beta": 98.51, "gamma": 99.38}, "sites": [["La", "2i", 0.1216, 0.1281, 0.3976], ["La", "2i", 0.1912, 0.3899, 0.682], ["La", "2i", 0.2148, 0.3927, 0.18], ["La", "2i", 0.3505, 0.7056, 0.9554], ["Zr", "2i", 0.1066, 0.1391, 0.9028], ["Zr", "2i", 0.3526, 0.6655, 0.4505], ["Zr", "2i", 0.4836, 0.9893, 0.7456], ["O", "2i", 0.0504, 0.841, 0.9585], ["O", "2i", 0.0573, 0.401, 0.846], ["O", "2i", 0.101, 0.8139, 0.4624], ["O", "2i", 0.1112, 0.4448, 0.3463], ["O", "2i", 0.1774, 0.0545, 0.7268], ["O", "2i", 0.202, 0.0204, 0.2027], ["O", "2i", 0.3104, 0.3812, 0.0177], ["O", "2i", 0.3351, 0.4184, 0.5297], ["O", "2i", 0.4103, 0.0664, 0.9011], ["O", "2i", 0.4247, 0.6902, 0.7808], ["O", "2i", 0.4393, 0.7185, 0.3053], ["O", "2i", 0.5003, 0.1353, 0.4067]], "relaxed_in": "r²SCAN", "starting_structure": "a guess, made by putting other elements into another crystal's structure, and relaxing or resizing it with learned potentials"}, "ground_state": {"method": "r²SCAN", "program": "dft", "energy_above_hull_meV_per_atom": 67, "band_gap_eV": 4.13, "magnetic_order": "none"}, "notes_on_the_results": {"notes": ["With 2% less and more volume (steps of 0.02 in ln V), and the shape and atoms relaxed, the pressure changes by +3.16 and −2.60 GPa, which is a bulk modulus of 144 GPa. Each 1% of volume changes a by 0.25%, b by 0.30% and c by 0.45%, and the angles too.", "The r²SCAN gap changes by +14 meV when squeezed and by +32 meV when stretched. Those make no single slope. The squeezed side alone gives a dE/d ln V of −0.68 eV and the stretched side 1.60, and neither counts as a result.", "The least direct gap changes by +16 meV when squeezed and by +39 meV when stretched. Those make no single slope. The squeezed side alone gives a dE/d ln V of −0.80 eV and the stretched side 1.95, and neither counts as a result.", "The remaining notes are on the crystal's structure and ground state.", "Another structure of this formula, one built by analogy with a form of Y₄Zr₃O₁₂, in space group P-1 too but with its atoms arranged differently, lies 26 meV per atom below the crystal."]}, "run_times": {"this_property": ["r²SCAN relaxation in a fixed cell, 11 runs (38 atoms, 84 k-points): from 1.7 min (4 steps) to 3.6 min (6 steps) on 16 vCPUs (Intel Xeon), summing to 29 min.", "r²SCAN single point with band energies, 3 runs (38 atoms, 18 k-points, bands at 62 k-points): 35 to 49 s each on 16 vCPUs (Intel Xeon), summing to 2.2 min.", "Together these used 8.3 vCPU-hours."]}}